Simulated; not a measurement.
{"formula": "PbRuF6", "space_group": "P-1", "property": "refractive index and optical absorption", "method": {"name": "r²SCAN by independent particles, moved to HSE06's gap, without excitons, local fields, phonons or spin–orbit coupling", "program": "dft", "known_error": "We have no test on magnets, and in our tests on 54 other crystals with direct gaps over 1.2 eV, it missed the refractive index measured below the gap by 3% on average."}, "notes": ["Spin–orbit coupling, which is left out, may change the gap and this spectrum.", "The onsets share the error of HSE06's gap. In our one test on a magnet of a 4d or 5d metal HSE06's gap was about 2 eV wider than the measured one, and in 44 magnetic insulators of 3d metals it missed by 0.7 eV on average.", "Coordinates of k are in the reciprocal axes of the conventional cell.", "The remaining notes are on the crystal's structure and ground state.", "The magnetic orders were compared without spin–orbit coupling, which is strong on Ru, and can change which is lowest.", "r²SCAN can choose the wrong magnetic order, or give one to a crystal that really has none."], "caution": "Some of these results are doubtful; see the notes after them.", "structure": {"cell": {"a": 4.724, "b": 5.551, "c": 5.619, "alpha": 96.33, "beta": 107.49, "gamma": 113.81}, "sites": [["Pb", "1a", 0, 0, 0], ["Ru", "1g", 0, 0.5, 0.5], ["F", "2i", 0.115, 0.2646, 0.6845], ["F", "2i", 0.2296, 0.4725, 0.2756], ["F", "2i", 0.3765, 0.8268, 0.7585]], "relaxed_in": "r²SCAN", "starting_structure": "a calculated one, made by putting other elements into a structure from the Materials Project or the Crystallography Open Database and relaxing it with the learned potential PET-OMat"}, "values": {"refractive_index_at_long_wavelengths": 1.74, "electronic_permittivity": 3.04, "refractive_index_at_589_nm": 1.83, "refractive_index_at_589_nm_by_polarisation": {"at 27° from a": 1.74, "at 30° from c": 1.83, "at 33° from b": 1.91}, "birefringence_at_long_wavelengths": 0.081, "birefringence_at_589_nm": 0.172, "abbe_number": null, "onset_of_direct_absorption_at_1_per_μm_eV": 2.32, "onset_above_band_gap_eV": 0.12, "onset_of_direct_absorption_at_10_per_μm_eV": 5.07, "direct_absorption_at_589_nm_per_μm": 0, "efficiency_of_an_ideal_solar_cell_0.5_μm_thick_by_direct_absorption_percent": 9.0}, "ground_state": {"method": "r²SCAN", "program": "dft", "energy_above_hull_meV_per_atom": 14, "magnetic_order": "ferromagnetic", "kind_of_order_is_decided_in_this_method": false}, "notes_on_the_results": {"notes": ["Every transition is moved up by 1.70 eV, which makes the least direct gap 2.30 eV, as in HSE06. The band gap in HSE06 is 2.19 eV, and without phonons nothing is absorbed between the two.", "The transition across r²SCAN's least direct gap, at the zone-boundary point k = (0.5, 0, 0), is forbidden or nearly so: its Kane energy 2|p|²/m is under 0.01 eV. No transition at that point up to 3.0 eV higher has a mean Kane energy of 1 eV.", "Some polarisation reaches 1 per μm at 2.30 eV, and at 2.44 eV all of them do, a spread of 0.13 eV. The first polarisation lies at 11° from b and the last at 32° from a, 84° apart.", "Up to 9 eV, the mean ε₂, smoothed by 0.1 eV, has peaks of 0.89 at 2.5 eV, 0.86 at 5.2 eV and 2.7 at 6.5 eV.", "The mean index doesn't rise from 656 nm to 486, where it is 1.80 and 1.76, so it has no Abbe number.", "Sunlight (AM1.5G) offers 10.7 mA/cm² above the band gap of 2.19 eV, of which a film 500 nm thick on a mirror, with no reflection at its front, absorbs 5.2 by direct transitions. With only the radiative loss of a perfect absorber with that gap, a film's efficiency would be 9.0%. That is as uncertain as the absorption near the edge.", "The shift exceeds the gap that it corrects, so the strength of the absorption near the edge is uncertain. Where that absorption is strong, the index is uncertain too, even at long wavelengths. In a magnet one shift for all transitions is crude, and those within an ion's own shell, which colour many such crystals, are missing. With Pb, spin–orbit coupling could lower the edge by anything from almost nothing to about 1.2 eV, and no value from this spectrum is corrected for that. If p, d or f levels of Pb form a band edge, spin–orbit coupling mixes them, which can brighten a weak or forbidden transition, though not one that parity forbids, and can shrink the spread between polarisations.", "The remaining notes are on the crystal's structure and ground state.", "The crystal's relaxation began in space group R-3 with 8 atoms in the primitive cell, and didn't keep that symmetry.", "The crystal lies 14 meV per atom above another structure of this formula, one from Alexandria in space group C2.", "The magnetic order is undecided, since the lowest states are too close to rank with confidence.", "Without a U, the gap in r²SCAN of a compound with moments on an open d shell can be several times too narrow."]}, "run_times": {"this_property": ["HSE06 single point with band energies (8 atoms, 72 k-points, bands at 4 k-points, spin-polarised): 27 s on 16 vCPUs (AMD EPYC).", "r²SCAN single point with independent-particle optics (8 atoms, 336 k-points, 69 bands, k·p interpolation between the k-points, spin-polarised): 21 s on 16 vCPUs (AMD EPYC).", "r²SCAN single point with independent-particle optics (8 atoms, 336 k-points, 1 k-point for the optics, 17 empty bands, spin-polarised): 34 s on 16 vCPUs (Intel Xeon).", "Together these used 22 vCPU-minutes."]}}